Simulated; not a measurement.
{"formula": "Ca2Pd2In", "space_group": "C2/c", "property": "Seebeck coefficient against doping and temperature", "of": {"carriers": "holes"}, "method": {"name": "Boltzmann equation at a constant relaxation time, on HSE06's bands with spin–orbit coupling, as our own script fitted them to its levels and r²SCAN's", "program": "The DFT code and BoltzTraP2 26.3.1", "known_error": "In our tests on five undoped semimetals at 300 K, it had the wrong sign in two, and missed the measured coefficients by 8 to 79 μV/K, while it gave another, Fe₂VAl, a false gap of about 1 eV. In later tests with the DFT code on ScAs and WSi₂, whose bands overlap by over 1 eV, it had the right signs, and missed their small coefficients by up to 7 μV/K. Our only test on a doped crystal whose bands overlap by over 0.1 eV in r²SCAN was Cu₃SbSe₄, which is really a semiconductor, and there it missed measured coefficients by up to 370 μV/K."}, "notes": ["Each mass is that of one parabolic band with as many holes and the same conductivity or Seebeck coefficient. Those are of the holes alone, and count the undoped crystal's own among them.", "The values without an axis are for grains of all orientations side by side. In so low a symmetry the axes are the conductivity's principal ones, which are found anew at each doping and temperature.", "While one sign of carrier conducts, the coefficient depends on how the relaxation time changes with energy, and not on its length. The second set of values has scattering in proportion to the density of states, which in doped crystals missed measurements by more, nearly always falling short, and sometimes had the wrong sign. Among undoped semimetals it had the measured sign in CoSi, NbP, NbAs, TaAs and ScAs, but on r²SCAN's bands not in Fe₂VAl.", "Doping only moves the Fermi level in the static crystal's bands, which is crude at 10²¹ per cm³. Phonon drag and polarons are left out, and whether the crystal can be so doped or so heated isn't calculated."], "caution": "Some of these results are doubtful; see the notes after them.", "values": {"seebeck_coefficient_microvolt_per_K": null}, "structure": {"cell": {"a": 10.15, "b": 5.73, "c": 8.159, "beta": 104.76}, "sites": [["Ca", "8f", 0.1489, 0.1472, 0.1494], ["Pd", "8f", 0.1337, 0.362, 0.5028], ["In", "4e", 0, 0.652, 0.25]], "relaxed_in": "r²SCAN", "starting_structure": "a calculated one from the Materials Project"}, "ground_state": {"method": "r²SCAN", "program": "dft", "energy_above_hull_meV_per_atom": 0, "magnetic_order": "none"}, "notes_on_the_results": {"notes": ["The interpolation misses further points by about 21 meV, which is more than our check allows. So the figures are only a guide, and aren't counted as this crystal's values.", "The bands are r²SCAN's, corrected by a fit to HSE06's own levels at 62 k-points. Near the edges the fit misses a point that is left out of it by about 18 meV, on average.", "The bands have an overlap of 1.00 eV, against an overlap of 0.86 eV in r²SCAN with spin–orbit coupling. A narrow gap or an overlap can change much with the method, and these results with it. HSE06 was made self-consistent on a thin k-mesh, which can widen a narrow gap by about 0.05 eV.", "Within 0.3 eV of their top, the valence bands have maxima at a point near k = (0, 0.06, 0.12) (4 valleys) and at the zone-boundary point k = (0, 0, 0.5) (one valley, 0.21 eV lower). Here k is in the reciprocal axes of the conventional cell. Valleys with a barrier of under 15 meV between them count as one.", "BoltzTraP2 interpolated the bands from 716 k-points that symmetry leaves distinct, and misses further points in and around the overlap by about 21 meV.", "If the real crystal has a gap, even HSE06 may leave it too narrow or closed, since the structure was relaxed without one, which can move the bonds that set it.", "The undoped crystal's own electrons and holes change the coefficient by 10 μV/K or more up to 10²¹ per cm³ at 300 K, up to 10²¹ at 600 K and up to 10²¹ at 900 K, and the second set's often at heavier doping and lower temperature too. Those values, of which some even have their sign reversed, hang on the overlap, and on giving electrons and holes the same relaxation time.", "The undoped values hang on the overlap, and the coefficient above all on the assumption that electrons and holes have the same relaxation time. At 600 and 900 K the two sets disagree even in its sign, so the bands alone don't settle it.", "The highest power factor is sought among the dopings of 10¹⁷ to 10²¹ per cm³ that give the coefficient the carriers' own sign, and leave the Fermi level within 0.5 eV of the overlap. At 300, 600 and 900 K it is still rising at one of those limits. At 300, 600 and 900 K its coefficient is under 100 μV/K in size, so the carriers' own conduction of heat would leave a poor thermoelectric."]}, "run_times": {"this_property": ["r²SCAN+SOC single point with band energies, 13 runs (10 atoms, 240 k-points): from 26 s (bands at 8 k-points) to 77 s (bands at 100 k-points) on 16 vCPUs (AMD EPYC), summing to 11 min.", "Gaussian-process model of a hybrid's correction to the bands, 5 runs: 2 to 3 s each on 4 vCPUs (AMD EPYC), summing to 12 s.", "HSE06+SOC single point with band energies, 4 runs (10 atoms, 18 k-points, light settings): from 6.2 min (bands at 12 k-points) to 12 min (bands at 18 k-points) on 16 vCPUs (AMD EPYC), summing to 38 min.", "BoltzTraP2, band interpolation and Boltzmann transport (10 atoms, 10 bands, 716 irreducible k-points): 41 s on 4 vCPUs (AMD EPYC).", "BoltzTraP2, band interpolation and search for valleys (10 atoms, 10 bands, 716 irreducible k-points): 32 s on 4 vCPUs (AMD EPYC).", "Together these used 13 vCPU-hours."]}}